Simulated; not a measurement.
{"formula": "Hf2Te3", "space_group": "R-3", "property": "barrier to an atom's migration", "of": {"atom": "Te", "mechanism": "vacancy", "path": "the easiest"}, "method": {"name": "r²SCAN+rVV10 in a supercell, on paths from nudged elastic bands in the learned potential PET-MAD", "program": "The DFT code, with UPET 0.3.1 and ASE 3.30 for the paths", "known_error": ""}, "notes": ["The barrier is the least energy, above the lowest form of one isolated vacancy, at which the hops that were found join into an endless path. The energy to make the vacancy, its binding to other defects, and zero-point motion are left out.", "The supercell has 80 atoms and repeats every 13.9 Å, with the crystal's lattice held. The vacancy is neutral, since the crystal is a metal.", "The potential's own figures and the size corrections come from structures that the learned potential PET-MAD relaxed and DFT didn't. The potential was trained on r²SCAN.", "Each energy has its own size correction, for the strain between the defect and its periodic copies, which the potential finds in a cell of 320 atoms.", "The search follows a limited number of forms and hops, and can miss a lower path.", "Fixed settings of the search for hops, unless a run says otherwise: BFGS relaxes the defect's forms to 0.015 eV/Å or for 150 steps, whichever comes first. Each hop is first relaxed halfway along, in up to 5 of the roomiest ways past the atoms in between. Only hops that may bear on a barrier, and a few more, get a band, by one of those ways. Another way gets one only if its middle lies below that band's top, so a lower way can be missed. A band starts with 5 to 9 images between its ends, and has springs of 1 eV/Å² and the improved tangent. FIRE moves it to 0.3 eV/Å or for 25 steps, and then, with its top image climbing and looser limits for the others, to 0.04 eV/Å or for 80 steps. A band that passes a resting place is split there. A top image that hasn't settled is then moved on its own, by BFGS. A hop is given up if its ends relax to other places, if over 0.12 eV/Å is left on its top image, or if an atom jumps over 2.2 Å between images. In a larger cell BFGS relaxes each form and saddle to 0.01 eV/Å or for 110 steps, with a saddle kept from moving along its unstable mode, or along its band if none is found. It counts as lost there if its fastest atom's distance to one of its 4 nearest neighbours changes by over 0.3 Å. Any band still running 120 minutes into the search is stopped, and so is any relaxation at 180 minutes.", "Fixed settings of the denser bands in PET-MAD: up to 12 hops that still have no saddle, and may decide the easiest path or the barrier that was asked for, get such bands from two starts, and keep the lower. Those have 7 to 35 images between their ends, whatever number the run has set, and springs of 5 eV/Å². FIRE moves them whole for up to 250 steps, and only then do their top images climb, by BFGS. They are given up 220 minutes into the search, and in this potential the search's other two limits on time are 180 minutes longer than usual.", "Fixed settings of DFT's correction of a hop: it takes up to 10 quasi-Newton steps, which start from the potential's force constants and move no atom over 0.2 Å. They end once the next is predicted to change the energy by under 0.02 eV, or 0.06 after the last that is allowed, and that change is added. A saddle whose first forces reach 0.15 eV/Å (rms) is also tested by a step off it, if any step is left.", "The values leave out spin–orbit coupling."], "caution": "Some of these results are doubtful; see the notes after them.", "values": {"barrier_eV": 1.78, "path_crosses_the_crystal": "in the ab plane", "hops_calculated_in_DFT": [{"between": "two Te sites", "length_Å": 3.92, "direction": "along ⟨1 −1 0⟩", "saddle_above_the_lowest_form_eV": 1.78}, {"between": "two Te sites", "length_Å": 3.96, "direction": "along ⟨1 −1 0⟩", "saddle_above_the_lowest_form_eV": 1.93}, {"between": "two Te sites", "length_Å": 3.93, "direction": "along ⟨201⟩", "saddle_above_the_lowest_form_eV": 2.01}], "neighbours_of_the_moving_atom": {"at_the_limiting_saddle": "3 Hf at 2.79 to 3.27 Å, 1 more Hf at 3.30 Å and 3 Te at 3.35 to 3.69 Å", "nearest_other_atom_there": "Hf at 3.79 Å", "nearest_Hf_there_had_they_not_moved": "2.59 to 3.77 Å", "nearest_Hf_when_it_is_on_its_lattice_site": "4 at 2.87 to 2.92 Å"}, "size_correction_in_the_barrier_eV": 0.01, "by_the_learned_potential_alone": {"barrier_eV": 1.72, "energies_along_the_limiting_hop_without_size_correction_eV": [0.08, 0.28, 1.16, 1.61, 1.71, 0.84, 0.16, 0.12, 0.06], "limiting_hop_bows_by_Å": 0.4}}, "structure": {"cell": {"a": 6.965, "c": 19.687}, "sites": [["Hf", "3a", 0, 0, 0], ["Hf", "3b", 0, 0, 0.5], ["Hf", "6c", 0, 0, 0.1605], ["Te", "18f", 0.0022, 0.3486, 0.9213]], "relaxed_in": "r²SCAN+rVV10", "starting_structure": "a calculated one from the Materials Project"}, "ground_state": {"method": "r²SCAN+rVV10", "program": "dft", "energy_above_hull_meV_per_atom": 11, "magnetic_order": "none"}, "notes_on_the_results": {"notes": ["As the potential relaxes it, without DFT, the vacancy is on a single site (1 atom of Hf has moved 1.6 Å).", "The path also needs 1 other kind of hop, with a lower saddle, which this calculation left to the potential.", "On the potential's vacancy and saddle, r²SCAN+rVV10 found forces of 0.11 eV/Å (rms). Relaxing them in r²SCAN+rVV10 moved atoms by up to 0.13 Å. That took 1 step for the vacancy and 2 steps for the saddle.", "Of 11 candidate hops, the potential has a finished band for 7. The search dropped 1 of the 11 beforehand, for lying over about 5 eV halfway or for sliding to another resting place. With no correction for the cell's size, it has the limiting hop's top at 1.71 eV. The lowest hops that this calculation left to the potential are one of 3.76 Å along ⟨201⟩, with its top at 0.97 eV; one of 4.22 Å along ⟨2 0 −1⟩, at 2.43 eV; one of 4.19 Å along ⟨1 −1 0⟩, at 2.50 eV. Those with no finished band include one of 5.50 Å, whose roughly relaxed middle lies at 4.60 eV.", "Joining hops into one network in all three directions takes 2.41 eV, by a calculation that rests partly on structures which only the potential relaxed.", "To the potential this lattice is squeezed, with a mean pressure of 2.3 GPa, which can shift its own values.", "In the supercell the potential has 1.71 eV for the saddle that limits its own easiest path, and on the same structures, with no atom moved, a second potential, PET-OMat, has 1.45 eV."]}, "run_times": {"this_property": ["The learned potential PET-MAD, relaxations and nudged elastic bands for a vacancy's hops, then single points of the smaller cell in PET-OMat (79 atoms, at least 7 paths, minima and saddles relaxed again with 319 atoms): 6.8 min on 16 vCPUs (Intel Xeon).", "The learned potential PET-MAD, finite-difference Hessian to precondition DFT's steps, 4 runs (79 atoms): 45 to 90 s each on 4 vCPUs, summing to 4.9 min.", "r²SCAN+rVV10 single point, 11 runs (79 atoms, 3×3×3 k-mesh): 2.0 to 7.2 min each on 16 vCPUs, summing to 43 min.", "Together these used 14 vCPU-hours."]}}